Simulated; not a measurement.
{"formula": "La4P3O4", "space_group": "Amm2", "property": "relaxed structure and formation energy", "method": {"name": "r²SCAN", "program": "dft", "known_error": "On oxides and halides in our tests, it missed measured formation enthalpies by 0.07 eV per atom and volumes by 1% on average. Its competing phases and elements may have used one too. Put on one zero, their energies agreed within 0.13 meV per atom in nine of ten, but about one magnetic run in fifty ended in another state."}, "notes": ["A learned potential took the relaxation's first steps, and DFT finished it. No distortion of lower symmetry was looked for, except any that an order of spins or orbitals brings, so the crystal may be unstable against one.", "The hull is built from a list of measured and predicted phases of these elements, in the same method. Most of those were relaxed by a learned potential and then loosely by DFT, which in a few left the potential's cell as it was.", "The states at the Fermi level are averaged over about 0.1 eV.", "A label such as La1 counts that element's sites, in the structure's order.", "The formation energy is relative to double hcp La, black P (measured enthalpies usually start from red P or else from white P, which lies higher) and O₂ molecules.", "Our list of phases has no other structure of this formula, so none was compared."], "values": {"formation_energy_eV_per_atom": -2.768, "energy_above_hull_meV_per_atom": 0, "cohesive_energy_eV_per_atom": 6.15, "band_gap_eV": 0.0, "states_at_fermi_level_per_eV_per_atom": 0.07, "unenhanced_sommerfeld_coefficient_mJ_per_K2_per_mol_of_atoms": 0.16, "density_g_per_cm3": 5.22, "volume_Å3_per_atom": 20.62, "magnetic_order": "none", "dimensions_of_bonding": 3, "is_polar": true, "nearest_neighbours_Å": {"P–P": 2.16, "La–O": 2.33}, "neighbours": {"La1": "4 O (2 at 2.39 and 2 at 2.44 Å) and 6 P (4 at 3.30 and 2 at 3.36 Å)", "La2": "4 O (2 at 2.34 and 2 at 2.40 Å) [LaO₄, all to one side, with angles of 75, 117 and 119°]", "La3": "4 O (1 at 2.33, 2 at 2.37 and 1 at 2.39 Å) and 4 P (2 at 3.27 and 2 at 3.31 Å)", "P1": "2 P at 2.16 Å (127° apart) and 6 La (4 at 3.27 and 2 at 3.36 Å)", "P2": "1 P at 2.16 Å and 4 La (2 at 3.30 and 2 at 3.31 Å)", "O1 and O3": "4 La at 2.33 to 2.44 Å", "O2": "4 La (2 at 2.39 and 2 at 2.40 Å)"}, "shortest_distances_of_other_pairs_Å": {"La–La": 3.78}, "lowest_mixture_of_other_formulas": [{"formula": "La3O3(PO4)", "space_group": "C2/m", "share_of_atoms": 0.5, "formation_energy_eV_per_atom": -3.499, "structure_is_from": "the Materials Project"}, {"formula": "LaP", "space_group": "Fm-3m", "share_of_atoms": 0.432, "formation_energy_eV_per_atom": -1.823, "structure_is_from": "the Materials Project"}, {"formula": "LaPO4", "space_group": "P2_1/c", "share_of_atoms": 0.068, "formation_energy_eV_per_atom": -3.298, "structure_is_from": "the Materials Project"}], "energy_above_that_mixture_meV_per_atom": -6}, "structure": {"cell": {"a": 8.112, "b": 4.097, "c": 13.651}, "sites": [["La", "2a", 0, 0, 0], ["La", "2b", 0.5, 0, 0.0102], ["La", "4c", 0.2398, 0, 0.6841], ["P", "2a", 0, 0, 0.3044], ["P", "4c", 0.2389, 0, 0.3745], ["O", "2a", 0, 0, 0.5901], ["O", "2b", 0.5, 0, 0.6017], ["O", "4c", 0.2522, 0, 0.0973]], "relaxed_in": "r²SCAN", "before_relaxation": {"source": "a guess, made by putting other elements into another crystal's structure, and relaxing or resizing it with learned potentials", "space_group": "Amm2", "cell": {"a": 8.041, "b": 4.099, "c": 13.474}, "sites": [["La", "2a", 0, 0, 0], ["La", "2b", 0.5, 0, 0.0067], ["La", "4c", 0.241, 0, 0.6864], ["P", "2a", 0, 0, 0.3069], ["P", "4c", 0.2459, 0, 0.3765], ["O", "2a", 0, 0, 0.5904], ["O", "2b", 0.5, 0, 0.6009], ["O", "4c", 0.2518, 0, 0.0987]]}}, "notes_on_the_results": {"notes": ["Through its 6 P and 4 O, La1 shares faces with 4 La, edges with 8 La, and corners with 2 La. Through its 4 O, La2 shares edges with 4 La, and corners with 4 La (La–O–La 116 to 117°). Through its 4 P and 4 O, La3 shares faces with 4 La, edges with 6 La, and corners with 3 La.", "The relaxed crystal is itself among the listed phases, one built by analogy with a form of La₄O₄Se₃.", "No lower state came from starting with parallel spins."]}, "run_times": {"relaxation_and_ground_state": ["The learned potential PET-MAD, first guess at the structure, which DFT may not use (11 atoms): 9 s on 4 vCPUs (AMD EPYC).", "r²SCAN single point, 5 runs (11 atoms): from 23 s (144 k-points, light settings) to 49 s (400 k-points) on 4 vCPUs (AMD EPYC), summing to 2.7 min.", "r²SCAN relaxation (11 atoms, 162 k-points, 6 steps): 17 s on 16 vCPUs (AMD EPYC).", "r²SCAN single point with band energies (11 atoms, 240 k-points, bands at 208 k-points): 33 s on 16 vCPUs (AMD EPYC).", "Together these used 25 vCPU-minutes."]}}